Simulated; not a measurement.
{"step": "SiCl2F* → SiClF* + Cl*", "face": "Mo₃Si(110)", "about": "Part of a network of reactions for the thermal atomic layer deposition of Mo3Si on itself. The slab was cut from the crystal at rev-vdW-DF2's lattice (a = 4.891 Å), and is 6.7 Å thick, with its lowest 44% of atoms held and Si outermost. In rev-vdW-DF2 it had the lowest surface energy of 15 endings of 5 low-index faces that aren't polar, each in its smallest cell, at chemical potentials midway between those of the film's equilibria with its two neighbouring solids. In rev-vdW-DF2's tests of this slab with Cl, CO and an adatom, a finer k-mesh than the energies' moved an energy of adsorption by up to 0.008 eV (0.5%), a wider cell (where the site was the same) by 0.005 eV (0.3%), and more held layers by 0.05 eV (3.1%), where the percentages are of those energies' mean size.", "method": "Plane-wave PAW DFT in our DFT code. rev-vdW-DF2 made the structures and vibrations, from starts that learned potentials proposed, and r²SCAN+rVV10, optB88-vdW and RPBE are single points on those structures. optB88-vdW is close kin to rev-vdW-DF2, so their agreement shows little, and RPBE has no dispersion, so it binds large fragments too weakly. A star marks what is adsorbed. Each fragment is alone in its cell on a clean face, where a film that grows is crowded and rough. Energies are electronic, with no zero-point energy unless they say so. The slab is Mo48Si24, with its lowest 32 atoms held, in a cell of 1.35 nm² by 22.5 Å, with a dipole correction. Its k-mesh is 2×2 shifted for structures and 3×3 shifted for energies, which are extrapolated from a Gaussian smearing of 0.2 eV. Each energy had a search for lower electronic states. rev-vdW-DF2's also tested for a magnet, and the other methods have spin only where it found one. Wavenumbers are with the slab held still, so by the reduced mass the stretch of a bond to one of its atoms is too low, by up to about half where that atom is much the lighter. Reactants and products are each at their lowest found, and apart, from runs that aren't among those timed here. Atoms count as bonded within 1.22 times the sum of their covalent radii plus 0.1 Å, and hollows of different stacking aren't told apart.", "search": "The learned potential PET-MAD began 18 scans and 40 guesses with the bonds half made, and refined the lowest, which it also tried at 24 other places. Another learned potential climbed from 32 copies of the lowest tops. DFT tried 3 of the lowest paths, and a lower one may exist. Moves between sites and conformers are taken to be faster than the step. One calculator jumped between all these structures, which is the likely cause of any warning on its trajectory's energy.", "known_errors": ["Against 15 barriers of small molecules on Ru, Rh, Ir and NiAl, derived from measurements (three are those of functionals that match molecular beams, one of them RPBE), the mean absolute error was 0.41 eV (46% of the mean size) in rev-vdW-DF2, 0.50 (55%) in r²SCAN+rVV10, 0.35 (39%) in optB88-vdW and 0.16 (18%) in RPBE. On average rev-vdW-DF2 put the 7 from the gas 0.56 eV (77%) too low, the 5 splittings on the surface 0.29 eV (31%) too low and the 3 recombinations 0.28 eV (22%) too high. In rev-vdW-DF2, 29 differences between them of over 0.2 eV (0.87 on average) were 58% off, and 86% had the right sign. So rev-vdW-DF2 missed our pass mark (0.2 eV and 25%, with differences under 50% off and 85% right in sign). RPBE met it. Trends between faces are barely tested. No measured case had a halogen, a precursor or a large ligand, or was on Mo or a silicide.", "A random 162 steps were searched again on PET-MAD alone, about three times as hard and from another seed. In rev-vdW-DF2 its top was over 0.1 eV lower (about 14% of a typical barrier) in 24, and that much higher in 11. Only 10 of the lower ones were converged saddles that lead to the products, and those were at most 0.5 eV lower.", "As a test of the program alone, VASP made r²SCAN+rVV10 single points on the same structures for 1099 steps of smaller fragments without spin. Its barriers differed from our DFT code's by a mean 0.004 eV (0.6% of their mean size), and by at most 0.03."], "outcome": "The top is a saddle that was converged on DFT's forces, with a negative curvature along its mode. DFT relaxations from its two sides gave the structures before and after it. Those could stop at 0.05 eV/Å, so either may be a shelf and no true minimum.", "top_above_the_reactants_eV": {"rev-vdW-DF2": 0.36, "r²SCAN+rVV10": 0.45, "optB88-vdW": 0.39, "RPBE": 0.5, "range": "0.14 eV, 33% of their mean size (0.09 eV without RPBE)"}, "reaction_energy_eV": {"rev-vdW-DF2": 0.17, "r²SCAN+rVV10": 0.19, "optB88-vdW": 0.23, "RPBE": 0.28, "range": "0.11 eV, 51% of their mean size (0.06 eV without RPBE)", "signs": "agree"}, "rates": {"about": "By transition-state theory, at kT/h over the highest in free energy of the top and the two sides, with no tunnelling, diffusion or count of equivalent paths. Where two fragments meet, a constant is per site, and is to be multiplied by both coverages. The adsorbate's atoms vibrate harmonically on a rigid slab, with imaginary modes and those under 50 cm⁻¹ raised to that, which understates the entropy of what is loosely bound.", "°C": [200, 300, 400], "forward": {"rev-vdW-DF2_zero_point_change_to_the_top_eV": -0.02, "rev-vdW-DF2_prefactor_over_the_top_at_300_°C_per_s": "7.9e+12", "log10_rate_constant_per_s": {"rev-vdW-DF2": [9.3, 9.9, 10.4], "r²SCAN+rVV10": [8.3, 9.2, 9.8], "optB88-vdW": [9.0, 9.7, 10.2], "RPBE": [7.8, 8.7, 9.3], "range": [1.5, 1.2, 1.1], "range_without_RPBE": [1.0, 0.7, 0.6]}}, "backward": {"rev-vdW-DF2_zero_point_change_to_the_top_eV": -0.01, "rev-vdW-DF2_prefactor_over_the_top_at_300_°C_per_s": "8.4e+12", "log10_rate_constant_per_s": {"rev-vdW-DF2": [11.0, 11.4, 11.6], "r²SCAN+rVV10": [10.3, 10.8, 11.1], "optB88-vdW": [11.3, 11.6, 11.8], "RPBE": [10.6, 11.1, 11.3], "range": [1.0, 0.8, 0.7], "range_without_RPBE": [1.0, 0.8, 0.7]}}}, "in_rev-vdW-DF2": {"apart": {"SiCl2F*": "Si to 1 Mo; Cl to 1 Mo", "Cl*": "Cl to 1 Mo and 1 Si", "SiClF*": "Si to 2 Mo and 1 Si; Cl to 1 Mo"}, "along_the_path": {"before": {"eV_against_the_top_on_the_structures_mesh": -0.26, "parting_Si2–Cl4_Å": 2.24, "bonded": "Si to 1 Mo and 1 Si; Cl to 1 Mo (×2)"}, "top": {"eV_against_the_top_on_the_structures_mesh": 0.0, "parting_Si2–Cl4_Å": 3.13, "bonded": "Si to 1 Mo and 2 Si; Cl to 1 Mo (×2)"}, "after": {"eV_against_the_top_on_the_structures_mesh": -0.07, "parting_Si2–Cl4_Å": 3.97, "bonded": "Si to 2 Mo and 1 Si; Cl to 1 Mo (×2)"}}, "at_the_top": {"bonds_to_the_slab_Å": {"Si2–Mo(s)": [2.38], "Si2–Si(s)": [2.84, 2.93], "Cl3–Mo(s)": [2.76], "Cl4–Mo(s)": [2.48]}, "own_bonds_Å": {"F1–Si2": 1.6, "Si2–Cl3": 2.18}, "bader_charge_e": -0.68, "bader_charges_e": {"F1": -0.85, "Si2": 1.44, "Cl3": -0.7, "Cl4": -0.59}, "work_function_eV": {"clean": 4.7, "with_it": 5.16}, "d_band_centre_of_the_bonded_atoms_when_clean_eV": -0.28, "largest_move_of_a_slab_atom_Å": 0.17, "wavenumbers_cm-1": "62i 42 64 76 91 147 167 186 239 273 417 855", "structure_Å": "F1 0.00 0.00 3.26; Si2 0.55 0.24 1.78; Cl3 2.67 0.43 2.24; Cl4 -0.67 3.11 2.01; Mo(s) -0.19 0.05 -0.48; Si(s) 1.41 -1.93 0.01; Si(s) 1.34 2.22 -0.10; Mo(s) 2.95 0.27 -0.50; Mo(s) -1.01 3.14 -0.45"}}, "run_times": ["a search for a fragment's poses with the learned potential PET-MAD (76 atoms): 462 s on 16 vCPUs (AMD EPYC).", "a search for a step's saddles with the learned potential PET-MAD (76 atoms): 949 s on 16 vCPUs (AMD EPYC).", "rev-vdW-DF2 search for a saddle and its ends in our DFT code, with the learned potential PET-MAD choosing the steps (76 atoms): 734 s on 16 vCPUs (AMD EPYC).", "rev-vdW-DF2 relaxation of a slab in our DFT code (72 atoms): 31 s on 16 vCPUs (AMD EPYC).", "rev-vdW-DF2 single point on a slab in our DFT code, with a search for lower electronic states, 3 runs (72 to 76 atoms): 19 to 259 s each on 16 vCPUs (AMD EPYC).", "r²SCAN+rVV10 single point on a slab in our DFT code, with a search for lower electronic states, 2 runs (72 to 76 atoms): 95 to 197 s each on 16 vCPUs (AMD EPYC).", "optB88-vdW single point on a slab in our DFT code, with a search for lower electronic states, 2 runs (72 to 76 atoms): 30 to 66 s each on 16 vCPUs (AMD EPYC).", "RPBE single point on a slab in our DFT code, with a search for lower electronic states, 2 runs (72 to 76 atoms): 39 to 55 s each on 16 vCPUs (AMD EPYC).", "searches for saddles and their ends with a learned potential, and not DFT (76 atoms): 23 s on one shared H100.", "rev-vdW-DF2 force constants of an adsorbate by finite differences in our DFT code (76 atoms): 444 s on 16 vCPUs (AMD EPYC)."]}